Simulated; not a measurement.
{"formula": "V4FePt5", "space_group": "P4/mmm", "property": "magnetic ground state among collinear orders", "method": {"name": "r²SCAN", "program": "dft", "known_error": "On metals of V to Ni other than oxides and halides in our tests, it told rightly whether a magnet has a net moment or is an antiferromagnet in 82 of 96, made strong magnets' net moments 14% too large on average, and gave moments to 13 of 22 that have no magnetic order. Its competing phases and elements may have used any of our builds. Put on one zero, their energies agreed within 0.13 meV per atom in nine of ten, but about one magnetic run in fifty ended in another state."}, "notes": ["The moments are spins alone, and a site's is that within a sphere whose radius is about 0.4 of its atom's shortest bond.", "A label such as V1 counts that element's sites, in the structure's order.", "The values with spin–orbit coupling rest on a further run, with no atom moved and the spins started along c. All the others leave it out.", "r²SCAN puts the magnetic metals Cr, Fe and Co too low in energy beside many of their compounds, so one that has been made can seem unstable, most of all where that element is among its competing phases.", "Plain r²SCAN's moments in the antiferromagnetic metals that we tested were about right where the measured ones are large, but 1 to 2 μB too high where those are about 2 μB or less. Plain r²SCAN also gives moments, small or large, to many metals that have no magnetic order."], "caution": "Some of these results are doubtful; see the notes after them.", "values": {"magnetic_order": "antiferromagnetic", "kind_of_order_is_decided_in_this_method": true, "net_moment_μB_per_formula_unit": 0.0, "site_moments_μB": {"V1": [0.09, -0.09], "Fe": [3.26, -3.26], "Pt2": [0.18, -0.18]}, "with_spin_orbit": {"sizes_of_spin_moments_μB": {"V": {"from": 0.04, "to": 0.24}, "Fe": 3.26, "Pt": {"from": 0.0, "to": 0.17}}}, "without_it_on_the_same_k_points": {"sizes_of_spin_moments_μB": {"V": {"from": 0.05, "to": 0.24}, "Fe": 3.26, "Pt": {"from": 0.0, "to": 0.17}}}, "list_of_orders": [{"order": "the ground state's order", "energy_meV_per_magnetic_atom": -3.3}, {"order": "parallel spins (0.2 μB on V)", "energy_meV_per_magnetic_atom": 0}, {"order": "spins opposed in half of the V1–V1 pairs at 2.70 Å, half of the Fe–Fe pairs at 2.70 Å, none of the Fe–V1 pairs at 3.81 Å and none of the V1–V1 pairs at 11.61 Å (1.3 μB on V)", "energy_meV_per_magnetic_atom": 71}, {"order": "spins opposed in all of the V1–V1 pairs at 2.70 Å, all of the Fe–Fe pairs at 2.70 Å, all of the Fe–V1 pairs at 3.81 Å and none of the V1–V1 pairs at 11.61 Å (0.7 μB on V)", "energy_meV_per_magnetic_atom": 186}]}, "structure": {"cell": {"a": 2.695, "c": 19.246}, "sites": [["V", "2g", 0, 0, 0.198], ["V", "2g", 0, 0, 0.3993], ["Fe", "1a", 0, 0, 0], ["Pt", "1d", 0.5, 0.5, 0.5], ["Pt", "2h", 0.5, 0.5, 0.1005], ["Pt", "2h", 0.5, 0.5, 0.2988]], "relaxed_in": "r²SCAN", "starting_structure": "a calculated one from the Alexandria database"}, "ground_state": {"method": "r²SCAN", "program": "dft", "energy_above_hull_meV_per_atom": 61}, "notes_on_the_results": {"notes": ["By their coarse meshes of k-points, the list's energies can be several meV off.", "Spins are parallel out to 19.06 Å, and opposed in all of the Fe–Fe pairs at 19.25 Å and in half at 19.43 Å. The spins form alternating (001) layers, 19.2 Å apart.", "This is the lowest state found from 11 collinear starts. The list's distances and energies, per Fe, are from rougher runs with fewer k-points, on the structure relaxed from parallel spins. With the two compared states relaxed and with the full k-points, this state lies 7.8 meV per Fe below parallel spins. The list leaves out further states, from +124 up."]}}